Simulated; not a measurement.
{"step": "TiF4* + H* → TiF3* + HF*", "face": "C54-TiSi₂(111)", "about": "Part of a network of reactions for the thermal atomic layer deposition of TiSi2 on itself. The slab was cut from the crystal at rev-vdW-DF2's lattice (a = 4.805, b = 8.267, c = 8.541 Å), and is 6.9 Å thick, with its lowest 42% of atoms held and Si outermost. In rev-vdW-DF2 it had the lowest surface energy of 26 endings of 9 low-index faces that aren't polar, each in its smallest cell, at chemical potentials midway between those of the film's equilibria with its two neighbouring solids. In rev-vdW-DF2's tests of this slab with Cl, CO and an adatom, a finer k-mesh than the energies' moved an energy of adsorption by up to 0.01 eV (1.1%), a wider cell (where the site was the same) by 0.006 eV (0.5%), and more held layers by 0.04 eV (3.5%), where the percentages are of those energies' mean size. The film is taken to be this form of the crystal, though it may grow in another, or be amorphous.", "method": "Plane-wave PAW DFT in our DFT code. rev-vdW-DF2 made the structures and vibrations, from starts that learned potentials proposed, and r²SCAN+rVV10, optB88-vdW and RPBE are single points on those structures. optB88-vdW is close kin to rev-vdW-DF2, so their agreement shows little, and RPBE has no dispersion, so it binds large fragments too weakly. A star marks what is adsorbed. Each fragment is alone in its cell on a clean face, where a film that grows is crowded and rough. Energies are electronic, with no zero-point energy unless they say so. The slab is Ti24Si48, with its lowest 30 atoms held, in a cell of 1.36 nm² by 25 Å, with a dipole correction. Its k-mesh is 2×2 shifted for structures and 3×3 for energies, which are extrapolated from a Gaussian smearing of 0.2 eV. Each energy had a search for lower electronic states. rev-vdW-DF2's also tested for a magnet, and the other methods have spin only where it found one. Wavenumbers are with the slab held still, so by the reduced mass the stretch of a bond to one of its atoms is too low, by up to about half where that atom is much the lighter. Reactants and products are each at their lowest found, and apart, from runs that aren't among those timed here. For a metal complex that any cycle doses, a whole silane, H2, O2, O3 and N2O, that is only among the forms in which it lands from the gas. Atoms count as bonded within 1.22 times the sum of their covalent radii plus 0.1 Å, and hollows of different stacking aren't told apart.", "search": "The learned potential PET-MAD began 36 scans and 80 guesses with the bonds half made, and refined the lowest. Another learned potential climbed from 32 copies of the lowest tops. DFT tried 1 of the lowest paths, and a lower one may exist. Moves between sites and conformers are taken to be faster than the step. One calculator jumped between all these structures, which is the likely cause of any warning on its trajectory's energy.", "known_errors": ["Against 15 barriers of small molecules on Ru, Rh, Ir and NiAl, derived from measurements (three are those of functionals that match molecular beams, one of them RPBE), the mean absolute error was 0.41 eV (46% of the mean size) in rev-vdW-DF2, 0.50 (55%) in r²SCAN+rVV10, 0.35 (39%) in optB88-vdW and 0.16 (18%) in RPBE. On average rev-vdW-DF2 put the 7 from the gas 0.56 eV (77%) too low, the 5 splittings on the surface 0.29 eV (31%) too low and the 3 recombinations 0.28 eV (22%) too high. In rev-vdW-DF2, 29 differences between them of over 0.2 eV (0.87 on average) were 58% off, and 86% had the right sign. So rev-vdW-DF2 missed our pass mark (0.2 eV and 25%, with differences under 50% off and 85% right in sign). RPBE met it. Trends between faces are barely tested. No measured case had a halogen, a precursor or a large ligand, or was on Mo or a silicide.", "In all 26 whole reactions that were checked against tabulated enthalpies (of metal halides, carbonyls and RuO₄), all four methods put the way from the gaseous precursor to the film too far uphill, by a mean 1.6 to 1.9 eV a molecule (47% to 57% of the mean size). Their spread doesn't show this error, and how it's shared among the steps is unknown.", "A random 162 steps were searched again on PET-MAD alone, about three times as hard and from another seed. In rev-vdW-DF2 its top was over 0.1 eV lower (about 14% of a typical barrier) in 24, and that much higher in 11. Only 10 of the lower ones were converged saddles that lead to the products, and those were at most 0.5 eV lower.", "As a test of the program alone, VASP made r²SCAN+rVV10 single points on the same structures for 1099 steps of smaller fragments without spin. Its barriers differed from our DFT code's by a mean 0.004 eV (0.6% of their mean size), and by at most 0.03."], "outcome": "The top is a saddle that was converged on DFT's forces, with a negative curvature along its mode. DFT relaxations from its two sides gave the structures before and after it. Those could stop at 0.05 eV/Å, so either may be a shelf and no true minimum. It's the highest point of a path of several stages, not all of which DFT followed.", "top_above_the_reactants_eV": {"rev-vdW-DF2": 1.47, "r²SCAN+rVV10": 1.48, "optB88-vdW": 1.51, "RPBE": 1.74, "range": "0.27 eV, 17% of their mean size (0.04 eV without RPBE)"}, "reaction_energy_eV": {"rev-vdW-DF2": 1.01, "r²SCAN+rVV10": 1.05, "optB88-vdW": 1.06, "RPBE": 1.16, "range": "0.15 eV, 14% of their mean size (0.05 eV without RPBE)", "signs": "agree"}, "rates": {"about": "By transition-state theory, at kT/h over the highest in free energy of the top and the two sides, with no tunnelling, diffusion or count of equivalent paths. Where two fragments meet, a constant is per site, and is to be multiplied by both coverages. The adsorbate's atoms vibrate harmonically on a rigid slab, with imaginary modes and those under 50 cm⁻¹ raised to that, which understates the entropy of what is loosely bound.", "°C": [200, 300, 400], "forward": {"rev-vdW-DF2_zero_point_change_to_the_top_eV": -0.09, "rev-vdW-DF2_prefactor_over_the_top_at_300_°C_per_s": "1.2e+12", "log10_rate_constant_per_s": {"rev-vdW-DF2": [-2.7, -0.1, 1.8], "r²SCAN+rVV10": [-2.8, -0.1, 1.7], "optB88-vdW": [-3.1, -0.4, 1.5], "RPBE": [-5.6, -2.4, -0.2], "range": [2.9, 2.3, 2.0], "range_without_RPBE": [0.4, 0.3, 0.3]}}, "backward": {"rev-vdW-DF2_zero_point_change_to_the_top_eV": -0.12, "rev-vdW-DF2_prefactor_over_the_top_at_300_°C_per_s": "1.1e+11", "log10_rate_constant_per_s": {"rev-vdW-DF2": [7.4, 8.0, 8.4], "r²SCAN+rVV10": [7.8, 8.4, 8.7], "optB88-vdW": [7.5, 8.1, 8.5], "RPBE": [6.1, 7.0, 7.5], "range": [1.7, 1.4, 1.2], "range_without_RPBE": [0.4, 0.4, 0.3]}}}, "in_rev-vdW-DF2": {"apart": {"TiF4*": "no bond to the slab", "H*": "H to 1 Si and 1 Ti", "TiF3*": "Ti to 2 Si and 1 Ti", "HF*": "no bond to the slab"}, "along_the_path": {"before": {"eV_against_the_top_on_the_structures_mesh": -1.15, "parting_Ti1–F3_Å": 1.93, "forming_F3–H6_Å": 2.29, "bonded": "Ti to 1 Si; F to 1 Ti; H to 1 Si and 2 Ti"}, "top": {"eV_against_the_top_on_the_structures_mesh": 0.0, "parting_Ti1–F3_Å": 2.07, "forming_F3–H6_Å": 1.16, "bonded": "Ti to 1 Si; H to 1 Si"}, "after": {"eV_against_the_top_on_the_structures_mesh": -0.22, "parting_Ti1–F3_Å": 2.18, "forming_F3–H6_Å": 1.02, "bonded": "Ti to 1 Si"}}, "at_the_top": {"bonds_to_the_slab_Å": {"Ti1–Si(s)": [2.74], "H6–Si(s)": [1.89]}, "own_bonds_Å": {"Ti1–F2": 1.76, "Ti1–F3": 2.07, "Ti1–F4": 1.78, "Ti1–F5": 1.78, "F3–H6": 1.16}, "bader_charge_e": -0.1, "bader_charges_e": {"Ti1": 2.14, "F2": -0.59, "F3": -0.71, "F4": -0.63, "F5": -0.62, "H6": 0.3}, "work_function_eV": {"clean": 4.68, "with_it": 5.2}, "largest_move_of_a_slab_atom_Å": 0.17, "wavenumbers_cm-1": "647i 26 31 57 79 107 113 150 207 227 234 305 468 606 658 708 744 847", "structure_Å": "Ti1 0.00 0.00 2.36; F2 0.50 -0.87 3.81; F3 2.01 0.21 1.91; F4 -1.74 -0.38 2.31; F5 -0.08 1.78 2.42; H6 2.34 0.97 1.11; Si(s) 0.00 -1.51 0.06; Si(s) 2.86 2.44 0.04"}}, "notes": ["TiF4* is taken as it lands from the gas, with no full bond from its Ti to the slab. A form with one may be much lower, and may be the one in which it lands on another face."], "run_times": ["a search for a fragment's poses with the learned potential PET-MAD (77 atoms): 399 s on 16 vCPUs (AMD EPYC).", "a search for a step's saddles with the learned potential PET-MAD (78 atoms): 3,587 s on 16 vCPUs (Intel Xeon).", "rev-vdW-DF2 search for a saddle and its ends in our DFT code, with the learned potential PET-MAD choosing the steps (78 atoms): 781 s on 16 vCPUs (AMD EPYC).", "rev-vdW-DF2 relaxation of a slab in our DFT code (72 atoms): 25 s on 16 vCPUs (AMD EPYC).", "rev-vdW-DF2 single point on a slab in our DFT code, with a search for lower electronic states, 3 runs (72 to 78 atoms): 14 to 315 s each on 16 vCPUs (AMD EPYC).", "r²SCAN+rVV10 single point on a slab in our DFT code, with a search for lower electronic states, 2 runs (72 to 78 atoms): 85 to 162 s each on 16 vCPUs (AMD EPYC).", "optB88-vdW single point on a slab in our DFT code, with a search for lower electronic states, 2 runs (72 to 78 atoms): 27 to 54 s each on 16 vCPUs (AMD EPYC).", "RPBE single point on a slab in our DFT code, with a search for lower electronic states, 2 runs (72 to 78 atoms): 19 to 42 s each on 16 vCPUs (AMD EPYC).", "searches for saddles and their ends with a learned potential, and not DFT (78 atoms): 31 s on one shared H100.", "rev-vdW-DF2 force constants of an adsorbate by finite differences in our DFT code (78 atoms): 514 s on 16 vCPUs (AMD EPYC)."]}